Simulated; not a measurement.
{"material": "amorphous SiO₂/largely crystalline HfO₂ with an oxide layer of 75% Al and 25% V", "family": "dipole layers between amorphous silica and largely crystalline hafnia", "design": {"dopant": "V", "codopant": "Al", "share": 75}, "added_cations_1e14_per_cm2": {"Al": 5.44, "V": 1.81}, "method": "Learned potentials made this structure. NEP89 quenched the two films, and PET-MAD relaxed them, and then, with every mass set to 25 u, melted the middle of the stack at 5000 K, held it at 3200 K for 4.5 ps, cooled it to 1400 K in 9 ps and then to 100 K, and relaxed it. r²SCAN at 500 eV (PAW, Γ point, dipole correction) then relaxed it for up to 12 steps, towards 0.12 eV/Å. Atoms tagged 0 stayed where the potentials put them, and those tagged 2 moved as one body. The undoped stacks' and crystalline oxides' values were calculated beforehand in the DFT code, with the same PAW files. A threshold shift is the vacuum step of a blank, which is the same stack with a layer of HfO₂, less this stack's.", "check_against_measurements": "This method missed its check: for six elements, differences between mean shifts were 0.32 V off, where 0.25 was allowed and predicting no change gives 0.44. That supports a large change's direction, and not its size. The other quantities are unchecked. Measured with Al alone, in other stacks: +40 mV for each 10¹⁴/cm² (Suarez-Segovia et al., IEEE Electron Device Letters), and +0.12 V for 0.56 nm of its oxide (Zheng et al., IEEE Transactions on Electron Devices, 2022). No measured shift was compared for V.", "limits": "There is no silicon channel, gate metal or fixed charge, and the layer was put at the interface by hand. The potentials have no explicit long-range electrostatics. PET-MAD's energies favour large dipoles more than r²SCAN's do, so it probably exaggerates differences between layers. The slab's free faces can set its gap. The melt's height is fixed by an assumed volume for each oxide, which the added thickness mostly repeats.", "note": "This is one small glass. Its step scatters from glass to glass by 0.6 to 1.2 V, depending on the layer, so only the mean of many is a prediction. A state's shares are as the DFT code divides it among the atoms, and another division would give other shares.", "zero_of_the_shifts": "The blank only adds HfO₂ to HfO₂, which should shift nothing, yet its vacuum step lies 0.26 ± 0.05 V from that of the stack with no layer, for an unknown cause. So the zero of these shifts is unsure by about that much, and those from the blank were mostly more negative than the measured ones.", "threshold_shift_of_all_cells_V": {"mean": 0.284, "standard_error": 0.077, "cells": 127, "mean_from_the_stack_with_no_layer": 0.555}, "r2SCAN": {"vacuum_step_hafnia_less_silica_eV": 0.09, "slab_gap_eV": 2.513, "highest_filled_state_shares": {"Si": 0.0, "O": 0.96, "Hf": 0.04, "V": 0.0, "Al": 0.0}, "lowest_empty_state_shares": {"Si": 0.0, "O": 0.29, "Hf": 0.03, "V": 0.67, "Al": 0.01}, "threshold_shift_V": -1.357, "largest_force_left_eV_per_angstrom": 0.093, "dopants": {"Al": {"effective_coordination_number": 4.13, "oxygen_bond_angstrom": 1.794, "share_of_its_oxygens_on_Si": 0.35, "share_of_its_oxygens_on_Hf": 0.55}, "V": {"effective_coordination_number": 3.8, "oxygen_bond_angstrom": 1.701, "share_of_its_oxygens_on_Si": 0.0, "share_of_its_oxygens_on_Hf": 0.62}}, "Si_O_Si_bridges": 44, "oxygens_on_one_Si": 8, "O_O_bonds": 0}, "structure_from_the_learned_potentials": {"cell_angstrom": [10.5, 10.5, 29.0], "elements": "Si O Si O O O O O O Si O O Si O O O Si O O O Si O O O Si O O O O O Si O Si Si Si Si Si Si O O O O O Si Si O O O Si O O Si O Si Si O O Si O Si O O O O Si O O O O O Si O O O O Hf O O O O Hf O O Hf O Hf Hf O O O O O Hf O Hf O Hf O Hf Hf Hf O Hf O Hf O Hf O Hf O O Hf O O Hf O Hf O O O O O O Hf Hf Hf Hf O O O O Hf O O O O O O O O O Hf O O V O Al O Al O Al O O O O O O O Al V Al O O Al O O", "tags": "1101011001111011100000001111101011110001110010010010100110011011100100011222211212221212111121121112121222112221121122111211122112222222111122121111111111111111111111", "positions_angstrom": [[8.756, 3.031, 11.448], [3.693, 1.3, 15.319], [9.562, 9.841, 6.602], [10.227, 6.836, 11.454], [8.583, 8.67, 5.994], [10.171, 2.59, 12.062], [1.806, 1.342, 12.156], [3.155, 3.699, 8.157], [9.185, 4.072, 5.897], [3.34, 4.973, 11.627], [2.696, 10.122, 10.554], [0.453, 9.428, 11.643], [7.972, 8.112, 9.69], [2.905, 9.26, 7.89], [4.429, 8.416, 9.865], [5.907, 2.958, 10.301], [2.921, 8.903, 9.485], [1.441, 1.63, 7.593], [7.373, 2.01, 6.077], [2.531, 6.176, 7.607], [7.741, 3.559, 6.528], [5.068, 5.57, 7.887], [2.299, 7.861, 5.666], [6.284, 1.317, 8.348], [1.825, 10.242, 11.918], [1.225, 2.758, 9.862], [9.521, 8.579, 9.655], [4.783, 4.302, 12.129], [5.238, 10.18, 11.768], [8.574, 0.166, 7.619], [7.44, 6.673, 14.187], [7.752, 3.458, 8.184], [5.5, 8.735, 11.076], [7.044, 2.445, 9.249], [5.754, 3.054, 11.907], [5.638, 0.28, 13.197], [7.122, 0.737, 7.092], [2.515, 6.272, 5.989], [0.587, 4.054, 7.613], [2.305, 9.711, 13.412], [5.249, 1.856, 12.868], [2.13, 3.925, 11.928], [2.121, 0.061, 5.689], [1.067, 1.28, 6.024], [8.807, 6.024, 11.457], [4.037, 5.784, 5.513], [10.129, 0.573, 5.69], [1.65, 7.91, 9.849], [3.575, 5.255, 8.441], [0.416, 9.106, 7.114], [7.39, 3.079, 12.522], [7.108, 8.424, 6.693], [9.013, 4.512, 10.931], [5.492, 5.781, 6.326], [1.964, 9.177, 6.564], [6.998, 9.054, 10.534], [5.449, 7.589, 12.169], [1.657, 3.068, 8.329], [7.347, 8.009, 8.252], [1.21, 2.687, 11.477], [7.867, 6.636, 10.313], [6.373, 9.893, 6.534], [3.456, 5.387, 10.053], [3.176, 6.219, 12.586], [0.242, 8.158, 10.642], [0.985, 2.749, 5.315], [1.237, 5.369, 5.441], [8.258, 2.034, 10.276], [6.233, 7.219, 6.06], [6.572, 4.59, 6.0], [0.334, 4.105, 6.012], [8.018, 5.939, 12.846], [2.105, 9.992, 18.956], [2.394, 8.359, 21.865], [0.631, 3.426, 23.68], [4.143, 7.246, 22.151], [5.888, 5.839, 21.666], [0.542, 1.926, 19.944], [4.243, 1.615, 20.078], [7.647, 0.619, 23.617], [6.232, 4.275, 19.55], [4.139, 3.43, 23.678], [0.637, 0.617, 23.623], [4.136, 1.995, 22.153], [0.739, 1.11, 15.066], [0.643, 7.243, 22.158], [9.379, 6.166, 19.14], [7.634, 3.429, 23.676], [8.499, 4.312, 19.063], [0.92, 3.832, 15.274], [9.822, 9.742, 18.854], [6.113, 2.795, 15.387], [9.385, 4.578, 23.253], [8.08, 0.958, 18.161], [5.944, 7.617, 19.101], [2.381, 0.582, 21.668], [9.225, 2.359, 19.057], [7.397, 2.323, 20.112], [2.41, 1.391, 19.338], [2.384, 4.578, 23.253], [2.841, 5.674, 19.67], [5.886, 3.11, 21.858], [4.561, 6.133, 16.457], [4.135, 5.87, 23.619], [0.632, 1.992, 22.151], [4.149, 8.678, 23.68], [6.083, 0.95, 19.243], [4.269, 4.418, 19.878], [5.888, 4.58, 23.247], [7.642, 8.678, 23.678], [5.893, 8.362, 21.856], [9.818, 7.358, 16.14], [2.854, 6.05, 17.643], [9.386, 5.838, 21.672], [1.58, 4.433, 17.221], [6.705, 9.487, 19.062], [9.396, 9.831, 23.249], [9.396, 8.36, 21.864], [10.292, 2.725, 17.308], [1.241, 4.594, 19.197], [7.535, 6.745, 20.031], [0.647, 8.675, 23.685], [8.357, 6.225, 15.406], [4.671, 9.758, 16.305], [4.55, 2.584, 16.568], [7.638, 1.994, 22.147], [5.895, 9.828, 23.248], [8.591, 7.652, 17.944], [2.579, 2.616, 17.749], [5.89, 0.586, 21.666], [7.634, 5.871, 23.625], [7.642, 7.246, 22.152], [4.139, 0.619, 23.621], [2.384, 3.106, 21.868], [9.391, 0.585, 21.661], [2.379, 5.834, 21.67], [0.679, 7.482, 14.73], [5.858, 5.734, 18.074], [4.697, 0.666, 17.708], [0.862, 8.228, 17.39], [0.637, 5.867, 23.63], [2.394, 9.828, 23.253], [4.916, 8.008, 17.306], [9.385, 3.113, 21.86], [0.751, 8.886, 18.87], [5.83, 2.885, 18.23], [7.708, 9.628, 14.999], [4.186, 7.29, 20.007], [8.222, 9.618, 17.743], [10.393, 5.745, 17.332], [2.309, 0.402, 14.863], [5.033, 9.821, 14.31], [7.536, 8.264, 13.968], [0.576, 7.324, 19.903], [7.211, 0.536, 13.829], [6.727, 9.813, 16.43], [8.927, 2.616, 14.792], [9.11, 9.37, 16.053], [4.572, 6.833, 13.432], [10.43, 2.527, 15.578], [7.308, 2.314, 14.296], [2.618, 9.501, 15.882], [5.87, 6.189, 14.526], [2.185, 8.246, 14.708], [3.709, 4.349, 16.092], [3.665, 7.301, 14.902]]}, "structure_after_r2SCAN": {"cell_angstrom": [10.5, 10.5, 29.0], "elements": "Si O Si O O O O O O Si O O Si O O O Si O O O Si O O O Si O O O O O Si O Si Si Si Si Si Si O O O O O Si Si O O O Si O O Si O Si Si O O Si O Si O O O O Si O O O O O Si O O O O Hf O O O O Hf O O Hf O Hf Hf O O O O O Hf O Hf O Hf O Hf Hf Hf O Hf O Hf O Hf O Hf O O Hf O O Hf O Hf O O O O O O Hf Hf Hf Hf O O O O Hf O O O O O O O O O Hf O O V O Al O Al O Al O O O O O O O Al V Al O O Al O O", "tags": "1101011001111011100000001111101011110001110010010010100110011011100100011222211212221212111121121112121222112221121122111211122112222222111122121111111111111111111111", "positions_angstrom": [[8.763, 3.265, 11.392], [3.814, 1.76, 15.277], [9.562, 9.841, 6.602], [10.251, 7.029, 11.476], [8.583, 8.67, 5.994], [10.183, 2.873, 12.026], [1.811, 1.582, 12.131], [3.155, 3.699, 8.157], [9.185, 4.072, 5.897], [3.381, 5.207, 11.616], [2.684, 10.334, 10.512], [0.48, 9.638, 11.65], [7.985, 8.301, 9.674], [2.905, 9.26, 7.89], [4.452, 8.647, 9.876], [5.895, 3.08, 10.247], [2.929, 9.059, 9.51], [1.441, 1.63, 7.593], [7.373, 2.01, 6.077], [2.531, 6.176, 7.607], [7.741, 3.559, 6.528], [5.068, 5.57, 7.887], [2.299, 7.861, 5.666], [6.284, 1.317, 8.348], [1.843, 10.485, 11.9], [1.232, 2.872, 9.865], [9.547, 8.733, 9.649], [4.857, 4.586, 12.047], [5.337, 10.506, 11.683], [8.574, 0.166, 7.619], [7.554, 7.055, 14.192], [7.752, 3.458, 8.184], [5.562, 9.042, 11.024], [7.027, 2.473, 9.253], [5.778, 3.307, 11.848], [5.712, 0.628, 13.115], [7.122, 0.737, 7.092], [2.515, 6.272, 5.989], [0.587, 4.054, 7.613], [2.38, 10.06, 13.393], [5.206, 2.154, 12.797], [2.16, 4.162, 11.919], [2.121, 0.061, 5.689], [1.067, 1.28, 6.024], [8.824, 6.24, 11.504], [4.037, 5.784, 5.513], [10.129, 0.573, 5.69], [1.674, 8.07, 9.907], [3.575, 5.255, 8.441], [0.416, 9.106, 7.114], [7.401, 3.36, 12.445], [7.108, 8.424, 6.693], [8.979, 4.753, 10.87], [5.492, 5.781, 6.326], [1.964, 9.177, 6.564], [7.017, 9.366, 10.368], [5.553, 7.926, 12.143], [1.657, 3.068, 8.329], [7.347, 8.009, 8.252], [1.229, 2.929, 11.475], [7.819, 6.918, 10.462], [6.373, 9.893, 6.534], [3.443, 5.51, 10.018], [3.277, 6.495, 12.519], [0.26, 8.348, 10.672], [0.985, 2.749, 5.315], [1.237, 5.369, 5.441], [8.266, 2.177, 10.294], [6.233, 7.219, 6.06], [6.572, 4.59, 6.0], [0.334, 4.105, 6.012], [8.123, 6.164, 12.936], [2.232, 10.654, 18.868], [2.552, 9.175, 21.748], [0.789, 4.241, 23.564], [4.301, 8.061, 22.035], [6.046, 6.654, 21.55], [0.691, 2.653, 19.837], [4.39, 2.37, 19.964], [7.805, 1.434, 23.5], [6.369, 4.889, 19.437], [4.297, 4.245, 23.562], [0.795, 1.432, 23.506], [4.294, 2.81, 22.037], [0.923, 1.67, 15.058], [0.801, 8.058, 22.042], [9.502, 6.849, 19.12], [7.792, 4.244, 23.56], [8.66, 4.992, 18.999], [1.006, 4.419, 15.194], [9.951, 10.464, 18.706], [6.203, 3.213, 15.268], [9.543, 5.394, 23.137], [8.177, 1.623, 18.055], [6.092, 8.275, 19.01], [2.539, 1.398, 21.552], [9.354, 3.007, 18.974], [7.518, 3.028, 19.995], [2.546, 2.053, 19.28], [2.542, 5.393, 23.137], [2.998, 6.395, 19.577], [6.044, 3.926, 21.742], [4.74, 6.691, 16.405], [4.293, 6.685, 23.503], [0.79, 2.808, 22.035], [4.307, 9.493, 23.564], [6.222, 1.609, 19.173], [4.431, 5.154, 19.808], [6.046, 5.395, 23.131], [7.8, 9.494, 23.561], [6.051, 9.178, 21.74], [9.926, 7.907, 16.082], [3.009, 6.675, 17.537], [9.544, 6.654, 21.556], [1.726, 5.072, 17.148], [6.831, 10.147, 18.94], [9.554, 10.646, 23.133], [9.554, 9.176, 21.748], [10.394, 3.319, 17.22], [1.454, 5.238, 19.117], [7.721, 7.528, 19.953], [0.805, 9.491, 23.569], [8.45, 6.707, 15.456], [4.818, 10.352, 16.259], [4.644, 3.137, 16.482], [7.796, 2.81, 22.031], [6.053, 10.643, 23.132], [8.759, 8.312, 17.858], [2.699, 3.229, 17.646], [6.048, 1.401, 21.55], [7.792, 6.686, 23.509], [7.8, 8.061, 22.036], [4.297, 1.434, 23.505], [2.542, 3.922, 21.752], [9.549, 1.401, 21.545], [2.537, 6.65, 21.554], [0.801, 7.936, 14.683], [6.063, 6.38, 18.006], [4.851, 1.278, 17.647], [0.979, 8.891, 17.263], [0.795, 6.683, 23.514], [2.552, 10.643, 23.137], [5.066, 8.588, 17.199], [9.543, 3.928, 21.743], [0.864, 9.574, 18.731], [5.94, 3.542, 18.098], [7.824, 10.058, 14.873], [4.318, 8.04, 19.889], [8.352, 10.273, 17.618], [10.553, 6.376, 17.303], [2.435, 0.853, 14.809], [5.119, 10.204, 14.246], [7.675, 8.64, 13.891], [0.726, 8.049, 19.793], [7.294, 0.933, 13.7], [6.873, 10.39, 16.3], [9.054, 3.072, 14.692], [9.241, 9.928, 15.908], [4.648, 7.162, 13.381], [10.562, 3.084, 15.507], [7.435, 2.692, 14.257], [2.785, 9.968, 15.833], [5.977, 6.604, 14.499], [2.315, 8.684, 14.721], [3.855, 4.924, 16.01], [3.759, 7.701, 14.811]]}, "run_times": ["melt and quench of 2 cells with the learned potential PET-MAD, 64 runs (166 atoms): 2,394 to 5,449 s each on 4 vCPUs (AMD EPYC, Intel Xeon).", "r²SCAN relaxation, 128 runs (166 atoms): 111 to 646 s each on 16 vCPUs (AMD EPYC, Intel Xeon).", "HSE06 single point, 4 runs (166 atoms): 408 to 1,117 s each on 16 vCPUs (AMD EPYC, Intel Xeon)."]}